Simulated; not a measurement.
{"material": "amorphous La₀.₈Ta₀.₂O₁.₇ on InGaAs₂", "family": "amorphous insulators on silicon, germanium and other cubic channels", "design": {"channel": "InGaAs2", "host": "La", "guest": "Ta", "share": 0.2, "nitrogen": 0}, "what": "one cell of amorphous La₀.₈Ta₀.₂O₁.₇", "formula": "La27Ta7O58", "method": "Quenched from the melt with the learned potential PET-MAD, which also gave the vibrations, and relaxed with its cell in r²SCAN (our DFT code). The gap with vibrations is from one snapshot, so its difference from the gap at rest is noisy. A gap is at Γ. It passes over one filled level for every 20 anions, and up to as many empty ones that are spread over fewer than ten atoms. The optical permittivity is from r²SCAN in VASP.", "check_against_measurements": {"summary": "This method failed its check, against internal photoemission from one group on 12 channels and photoemission from seven groups on silicon. Between channels, a change in the insulator's conduction edge over the channel's valence edge was 0.68 eV off (root mean square), where 0.5 was allowed and predicting no change gives 0.70. A change of insulator was 0.69 eV off for electrons, against 0.64, and 0.87 for holes, against 0.92. Without silica, both were about twice as far off as predicting no change. Against internal photoemission, the conduction edges of insulators other than silica lay 0.5 eV too low on silicon, on average, and 0.5 eV too high on germanium. Barriers for holes were 0.7 eV too high on average, and Al₂O₃'s and HfO₂'s on silicon 0.9 to 2.3 eV too high. Nine of the alloy channels weren't compared, SiGe among them. The channel's gap, which the barrier for electrons subtracts, is unchecked, as are the density, the permittivity and the bonds.", "properties": {}}, "caveats": ["By our own rule, a cell is partly crystallised if its cations' strongest Bragg peak is over half a perfect crystal's. Glassy ones have 0.15 to 0.4 of it, and some lie between.", "The hybrid's gaps of these glasses can miss those of real films by about 2 eV either way. Silica's is 9.9 eV against a measured 8.9 (Afanas'ev and Stesmans, 2000)."], "quench_ps": 14.1, "partly_crystallised": false, "density_g_cm3": 6.768, "optical_permittivity_zz": 4.297, "gap_ev": {"r2scan": 4.25, "hse06": 5.333, "dielectric_dependent_pbe0": 5.93, "dielectric_dependent_pbe0_with_vibrations": 5.563}, "cations": {"La": {"anions_around": 6.815, "median_bond_angstrom": 2.474}, "Ta": {"anions_around": 5.857, "median_bond_angstrom": 1.985}}, "largest_force_left_ev_angstrom": 0.019, "structure_from_learned_potential": {"lattice_angstrom": [[11.306, 0.0, 0.0], [0.0, 11.306, 0.0], [0.0, 0.0, 11.306]], "sites_fractional": [["O", 0.2066, 0.6339, 0.6046], ["La", 0.41, 0.2811, 0.6606], ["O", 0.141, 0.1651, 0.8004], ["O", 0.6447, 0.8738, 0.8465], ["La", 0.6334, 0.142, 0.4008], ["O", 0.889, 0.7989, 0.0843], ["O", 0.3819, 0.6034, 0.9357], ["O", 0.3894, 0.8383, 0.7601], ["La", 0.5254, 0.4842, 0.3435], ["O", 0.3571, 0.075, 0.6687], ["La", 0.8893, 0.356, 0.4858], ["La", 0.2163, 0.2858, 0.9908], ["O", 0.582, 0.3676, 0.7651], ["O", 0.0038, 0.6082, 0.9561], ["Ta", 0.7283, 0.7383, 0.774], ["La", 0.5349, 0.9665, 0.678], ["O", 0.694, 0.6313, 0.9143], ["La", 0.2645, 0.0227, 0.4777], ["O", 0.8194, 0.2134, 0.3403], ["O", 0.6399, 0.1646, 0.6102], ["O", 0.556, 0.2784, 0.2556], ["O", 0.7994, 0.3496, 0.6885], ["La", 0.2009, 0.4743, 0.453], ["O", 0.0469, 0.4486, 0.6148], ["O", 0.6163, 0.1141, 0.0723], ["La", 0.7598, 0.9534, 0.0115], ["La", 0.0265, 0.707, 0.6559], ["O", 0.7592, 0.2863, 0.9208], ["O", 0.1153, 0.9258, 0.624], ["Ta", 0.4846, 0.1391, 0.9803], ["O", 0.6965, 0.4147, 0.4399], ["La", 0.8623, 0.4737, 0.8746], ["La", 0.7302, 0.6598, 0.1384], ["O", 0.1332, 0.7607, 0.8335], ["La", 0.6463, 0.4984, 0.619], ["O", 0.9967, 0.2082, 0.6016], ["O", 0.1323, 0.1142, 0.0702], ["La", 0.1967, 0.559, 0.8599], ["O", 0.4497, 0.0462, 0.2929], ["O", 0.3354, 0.3878, 0.292], ["O", 0.1319, 0.7902, 0.094], ["O", 0.5408, 0.5563, 0.1415], ["Ta", 0.1098, 0.3035, 0.692], ["La", 0.4769, 0.7901, 0.9464], ["O", 0.2227, 0.289, 0.5653], ["O", 0.8193, 0.6093, 0.6923], ["O", 0.8082, 0.4735, 0.0932], ["O", 0.1977, 0.4794, 0.0568], ["O", 0.3954, 0.6543, 0.3576], ["La", 0.939, 0.0114, 0.581], ["O", 0.8297, 0.7086, 0.3196], ["La", 0.4006, 0.6963, 0.5825], ["La", 0.2678, 0.9829, 0.1485], ["O", 0.3908, 0.0034, 0.956], ["O", 0.8631, 0.1024, 0.1073], ["O", 0.6283, 0.6781, 0.456], ["O", 0.5702, 0.1296, 0.8324], ["O", 0.2307, 0.8832, 0.3268], ["O", 0.4385, 0.8898, 0.5061], ["La", 0.0209, 0.1702, 0.2562], ["La", 0.7517, 0.2749, 0.1405], ["O", 0.881, 0.7866, 0.834], ["O", 0.9973, 0.3085, 0.0903], ["Ta", 0.7093, 0.2266, 0.7606], ["La", 0.2215, 0.9629, 0.7966], ["La", 0.0146, 0.4925, 0.163], ["La", 0.0374, 0.8111, 0.3052], ["O", 0.4425, 0.4797, 0.5498], ["La", 0.9674, 0.1581, 0.9313], ["O", 0.1272, 0.6161, 0.3006], ["O", 0.0164, 0.0094, 0.3924], ["O", 0.2322, 0.1518, 0.3089], ["La", 0.2998, 0.6304, 0.1747], ["O", 0.9278, 0.8005, 0.5024], ["O", 0.4336, 0.2127, 0.4509], ["Ta", 0.3863, 0.2248, 0.2875], ["O", 0.6966, 0.9217, 0.3924], ["O", 0.0196, 0.9503, 0.9227], ["O", 0.3706, 0.1809, 0.115], ["O", 0.3841, 0.8087, 0.1285], ["O", 0.4288, 0.2921, 0.9345], ["La", 0.4928, 0.8448, 0.3066], ["O", 0.2552, 0.3783, 0.7775], ["O", 0.8205, 0.1015, 0.7754], ["La", 0.5322, 0.4744, 0.947], ["O", 0.0329, 0.3649, 0.8439], ["O", 0.7344, 0.8383, 0.6242], ["Ta", 0.0177, 0.7885, 0.969], ["O", 0.036, 0.377, 0.3426], ["O", 0.5761, 0.6723, 0.7154], ["Ta", 0.757, 0.7827, 0.455], ["O", 0.6288, 0.8355, 0.1074]]}, "structure_after_r2scan": {"lattice_angstrom": [[11.782, 0.075, -0.108], [0.075, 11.217, -0.411], [-0.108, -0.411, 11.054]], "sites_fractional": [["O", 0.2062, 0.6185, 0.62], ["La", 0.3826, 0.2772, 0.6775], ["O", 0.0877, 0.135, 0.7355], ["O", 0.6699, 0.8655, 0.8622], ["La", 0.6465, 0.1729, 0.4146], ["O", 0.8919, 0.7831, 0.1045], ["O", 0.4003, 0.5939, 0.9087], ["O", 0.3841, 0.8327, 0.7596], ["La", 0.5165, 0.4835, 0.338], ["O", 0.3547, 0.0766, 0.6797], ["La", 0.8699, 0.4113, 0.498], ["La", 0.237, 0.2936, 0.0166], ["O", 0.5603, 0.3529, 0.7488], ["O", 0.0212, 0.6051, 0.9658], ["Ta", 0.7302, 0.7432, 0.7521], ["La", 0.5391, 0.9635, 0.6797], ["O", 0.6849, 0.5989, 0.8469], ["La", 0.268, 0.0143, 0.4698], ["O", 0.817, 0.247, 0.3435], ["O", 0.6445, 0.1439, 0.6144], ["O", 0.5434, 0.27, 0.27], ["O", 0.7786, 0.3638, 0.692], ["La", 0.2032, 0.4656, 0.4554], ["O", 0.019, 0.4696, 0.6651], ["O", 0.6224, 0.1157, 0.0832], ["La", 0.7658, 0.95, 0.0465], ["La", 0.0338, 0.7151, 0.6468], ["O", 0.7209, 0.317, 0.9262], ["O", 0.1354, 0.904, 0.6114], ["Ta", 0.4948, 0.1336, 0.9836], ["O", 0.6652, 0.3986, 0.4563], ["La", 0.8705, 0.4864, 0.8669], ["La", 0.7441, 0.6474, 0.1723], ["O", 0.1207, 0.7736, 0.8403], ["La", 0.6131, 0.5028, 0.6328], ["O", 0.9709, 0.2429, 0.5677], ["O", 0.174, 0.0849, 0.9795], ["La", 0.2088, 0.5675, 0.8572], ["O", 0.4353, 0.0369, 0.2931], ["O", 0.3302, 0.3791, 0.2959], ["O", 0.1214, 0.8162, 0.0934], ["O", 0.6067, 0.4866, 0.1448], ["Ta", 0.0788, 0.304, 0.6939], ["La", 0.4895, 0.781, 0.9362], ["O", 0.1991, 0.3004, 0.5726], ["O", 0.7901, 0.6361, 0.5956], ["O", 0.846, 0.4729, 0.0919], ["O", 0.2122, 0.4989, 0.0618], ["O", 0.4054, 0.6634, 0.3481], ["La", 0.9566, 0.0314, 0.5954], ["O", 0.8648, 0.6782, 0.34], ["La", 0.3807, 0.7074, 0.5775], ["La", 0.2734, 0.9826, 0.1377], ["O", 0.4177, 0.9916, 0.9504], ["O", 0.8677, 0.1267, 0.1141], ["O", 0.6458, 0.675, 0.3838], ["O", 0.5841, 0.1243, 0.8375], ["O", 0.2275, 0.8713, 0.3146], ["O", 0.4414, 0.8936, 0.5046], ["La", 0.0105, 0.1925, 0.2937], ["La", 0.7392, 0.2962, 0.1439], ["O", 0.8844, 0.7199, 0.8155], ["O", 0.0614, 0.29, 0.1155], ["Ta", 0.7054, 0.2321, 0.7629], ["La", 0.2295, 0.9669, 0.7946], ["La", 0.0311, 0.4915, 0.1668], ["La", 0.0273, 0.8214, 0.3124], ["O", 0.4278, 0.4962, 0.5471], ["La", 0.9818, 0.1474, 0.942], ["O", 0.1256, 0.6281, 0.3191], ["O", 0.0283, 0.021, 0.3989], ["O", 0.2307, 0.1481, 0.2999], ["La", 0.2758, 0.6713, 0.1947], ["O", 0.9298, 0.825, 0.5081], ["O", 0.4233, 0.2101, 0.4674], ["Ta", 0.3867, 0.2144, 0.2992], ["O", 0.7151, 0.9048, 0.3922], ["O", 0.944, 0.9327, 0.9328], ["O", 0.3793, 0.1739, 0.1158], ["O", 0.3916, 0.8108, 0.1183], ["O", 0.4314, 0.2825, 0.932], ["La", 0.5173, 0.8448, 0.305], ["O", 0.2235, 0.3605, 0.8026], ["O", 0.8308, 0.1298, 0.7768], ["La", 0.5444, 0.4572, 0.943], ["O", 0.0056, 0.3337, 0.8547], ["O", 0.7395, 0.8609, 0.63], ["Ta", 0.007, 0.7815, 0.9734], ["O", 0.0267, 0.3992, 0.3633], ["O", 0.5742, 0.7131, 0.6806], ["Ta", 0.7705, 0.7656, 0.4649], ["O", 0.6357, 0.808, 0.1142]]}, "run_times": ["r²SCAN and HSE06 on the channel's crystal in our DFT code (8 atoms): 279 s on 16 vCPUs (AMD EPYC).", "melt, quench and vibrations of the glass with PET-MAD, 6 runs (92 atoms): 777 to 932 s each on 4 vCPUs (Intel Xeon).", "r²SCAN relaxation of the glass in our DFT code, 6 runs (92 atoms): 192 to 1,017 s each on 16 vCPUs (AMD EPYC, Intel Xeon).", "levels of the glass in our DFT code, once with HSE06 and twice with dielectric-dependent PBE0, 6 runs (92 atoms): 218 to 322 s each on 16 vCPUs (AMD EPYC).", "melt and quench of the insulator on the channel with PET-MAD, 10 runs (224 atoms): 436 to 1,439 s each on 16 vCPUs (AMD EPYC, Intel Xeon).", "r²SCAN relaxation of the stack in our DFT code, 10 runs (224 atoms): 288 to 660 s each on 16 vCPUs (AMD EPYC, Intel Xeon)."]}